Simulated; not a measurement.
{"formula": "EuBiW2O9", "space_group": "Pnma", "property": "relaxed structure and ground state", "method": {"name": "r²SCAN+rVV10", "program": "dft", "spin_orbit_shift_from": {"band gap": "r²SCAN+rVV10+SOC", "formation energy": "r²SCAN+rVV10+SOC"}, "in_general": "The crystal is relaxed with density functional theory in a plane-wave PAW code, using r²SCAN+rVV10, with spin. That is r²SCAN, a meta-GGA functional, with the nonlocal rVV10 term for dispersion forces. DFT starts from a learned potential's guess (PET-MAD or PET-OMat) where that lies near the starting structure, and from the starting structure too where the guess goes far. A few collinear magnetic orders are tried wherever a moment survives, and the relaxation keeps the starting symmetry unless such an order lowers it. All this is at 0 K, for perfectly ordered crystals, without zero-point energy, spin–orbit coupling or a Hubbard U.", "caveats": ["r²SCAN puts Eu's filled 4f levels too high, which narrows the gap of a compound of divalent Eu or closes it, and its volume can be 5% too small. It also binds trivalent Eu too weakly, by about 0.6 eV for each Eu atom beyond its usual error, in our test against measurement.", "The edges weren't searched for, so the gap with spin–orbit coupling may be narrower."]}, "notes": ["r²SCAN puts Eu's filled 4f levels too high, which narrows the gap of a compound of divalent Eu or closes it, and its volume can be 5% too small. It also binds trivalent Eu too weakly, by about 0.6 eV for each Eu atom beyond its usual error, in our test against measurement."], "caution": "Some of these results are doubtful; see the notes after them.", "values": {"volume_Å3_per_atom": 13.89, "density_g_per_cm3": 8.03, "formation_energy_eV_per_atom": -2.413, "cohesive_energy_eV_per_atom": 6.06, "band_gap_eV": 0.44, "least_direct_gap_eV": 0.49, "formation_energy_with_spin_orbit_eV_per_atom": -2.375, "band_gap_with_spin_orbit_eV": 0.51, "magnetic_order": "ferromagnetic", "net_spin_moment_μB_per_formula_unit": 6.0, "largest_atomic_spin_moment_μB": 5.92}, "structure": {"cell": {"a": 32.206, "b": 5.638, "c": 3.977}, "sites": [["Eu", "4c", 0.167, 0.25, 0.2349], ["Bi", "4c", 0.0281, 0.25, 0.797], ["W", "4c", 0.2944, 0.25, 0.2979], ["W", "4c", 0.4222, 0.25, 0.7969], ["O", "4c", 0.2402, 0.25, 0.2256], ["O", "4c", 0.2982, 0.25, 0.7462], ["O", "4c", 0.428, 0.25, 0.2457], ["O", "8d", 0.0281, 0.5212, 0.2376], ["O", "8d", 0.1114, 0.5023, 0.2357], ["O", "8d", 0.1779, 0.0246, 0.7315]], "relaxed_in": "r²SCAN+rVV10", "starting_structure": "a measured one from the Crystallography Open Database", "before_relaxation": {"space_group": "Pnma", "cell": {"a": 32.295, "b": 5.652, "c": 3.985}, "sites": [["Eu", "4c", 0.1667, 0.25, 0.2364], ["Bi", "4c", 0.0276, 0.25, 0.794], ["W", "4c", 0.294, 0.25, 0.3002], ["W", "4c", 0.422, 0.25, 0.7976], ["O", "4c", 0.2414, 0.25, 0.226], ["O", "4c", 0.2984, 0.25, 0.742], ["O", "4c", 0.4269, 0.25, 0.243], ["O", "8d", 0.0281, 0.5237, 0.2357], ["O", "8d", 0.1114, 0.5047, 0.2329], ["O", "8d", 0.1788, 0.0254, 0.7294]]}}, "measured": ["The calculation began from the structure of COD 7016236 (Li et al., Dalton Transactions, 2011, doi:10.1039/c1dt10460h)."], "notes_on_the_results": {"notes": ["Relaxed EuBiW₂O₉: space group Pnma, 52 atoms in the primitive cell, 13.89 Å³ per atom, 8.03 g/cm³", "Neighbours: Eu has 7 O at 2.29 to 2.40 Å [2 more O at 3.03 Å]. Bi has 6 O (2 at 2.22, 2 at 2.33 and 2 at 2.70 Å) [2 more O at 3.16 Å]. W1 has 5 O (4 at 1.77 to 1.81 and 1 at 2.20 Å) [WO₅ trigonal bipyramid]. W2 has 6 O (3 at 1.78 to 1.79 and 3 at 2.07 to 2.20 Å) [WO₆ octahedron, uneven bonds, angles 77 to 103°]. O1 and O5 have 1 W at 1.77 to 1.78 Å and 1 Eu at 2.29 to 2.36 Å. O2 and O3 have 2 W (1 at 1.79 and 1 at 2.20 Å) (169 to 173° apart). O4 has 1 W at 2.07 Å and 3 Bi (1 at 2.22, 1 at 2.33 and 1 at 2.70 Å). O6 has 1 W at 1.81 Å and 2 Eu at 2.37 and 2.40 Å. The shortest Bi–W distance is 3.43 Å, Eu–W 3.54 Å, Bi–Bi 3.72 Å, Eu–Eu 3.98 Å and W–W 3.98 Å.", "DFT ends in this structure both from the starting structure and from a learned potential's guess.", "Formation energy: −2.413 eV per atom, from distorted bcc Eu (space group Cmme, antiferromagnetic in r²SCAN+rVV10), rhombohedral Bi (space group R-3m), bcc W (space group Im-3m) and O₂ molecules.", "A moment of about 6 μB marks Eu as trivalent, or nearly so. The real trivalent ion has no moment in its ground state, since its orbital moment, which is left out here, cancels its spin. r²SCAN+rVV10 also puts its one empty majority-spin 4f level at or just above the Fermi level, which closes any real gap or makes it far too narrow.", "Magnetism: undecided, since the lowest states are too close to rank with confidence. One has opposed spins and no net moment, and the results here are for another, which is ferromagnetic, with a net moment of 6.00 μB per formula unit (μ₀M = 0.387 T). The moments within atomic spheres, whose radii are about 0.4 of each atom's shortest bond and so grow with it, are Eu 5.92 μB.", "This is the lowest state found from ten collinear starts. On the structure relaxed from parallel spins, rougher runs with fewer k-points give the states these energies in meV per Eu, by the share of Eu–Eu pairs that are opposed: parallel, 0; none at 3.98 Å, none at 5.64 Å, none at 6.37 Å and all at 11.27 Å, 0.0; none at 3.98 Å, none at 5.64 Å, half at 6.37 Å and half at 11.27 Å, +0.1; none at 3.98 Å, none at 5.64 Å, all at 6.37 Å and none at 11.27 Å, +0.1; all at 3.98 Å, all at 5.64 Å, half at 6.37 Å and half at 11.27 Å, +0.3. With the full k-points, and relaxed only where that promised a gain, the best other state lies within 0.1 meV per Eu of it. The list leaves out further states, from +0.1 up.", "Band gap (r²SCAN+rVV10): 0.44 eV, indirect, from a point near k = (0.33, 0.4, 0.5) to a point near k = (0, 0.27, 0.08). Both edges belong to the majority spin. The least direct gap within one spin is 0.49 eV, at a point near k = (0.17, 0.3, 0). Here k is in the reciprocal axes of the conventional cell.", "Band gap in r²SCAN+rVV10, with spin–orbit coupling: 0.51 eV, against 0.44 eV without it. The edges weren't searched for, so the gap with it may be narrower. That change is small, as is the mean one in the direct gaps, so these bands are taken not to be inverted by it.", "Spin moments in μB with the coupling (and without it, on the same k-mesh), started from the ground state's own along c: Eu 5.89 (5.92), net 5.97 (6.00) per formula unit. Orbital moments aren't counted.", "In r²SCAN+rVV10 the coupling raises the formation energy by 0.038 eV per atom, to −2.375."], "on_the_method": {"caveats": ["A moment of about 6 μB marks Eu as trivalent, or nearly so. The real trivalent ion has no moment in its ground state, since its orbital moment, which is left out here, cancels its spin. r²SCAN+rVV10 also puts its one empty majority-spin 4f level at or just above the Fermi level, which closes any real gap or makes it far too narrow."]}}, "run_times": {"this_calculation": ["The learned potential PET-OMat, first guess at the structure, which DFT may not use (52 atoms): 15 s on 4 vCPUs (AMD EPYC).", "r²SCAN+rVV10 single point, 22 runs (spin-polarised): from 27 s (52 atoms, 30 k-points, light settings) to 3.9 min (104 atoms, 30 k-points) on 16 vCPUs, summing to 33 min.", "r²SCAN+rVV10 relaxation, 2 runs (52 atoms, spin-polarised): 80 s (20 k-points, 8 steps) and 3.2 min (60 k-points, 9 steps) on 16 vCPUs.", "r²SCAN+rVV10 single point with band energies, 2 runs (52 atoms, 60 k-points, spin-polarised): 62 s (bands at 24 k-points) and 5.0 min (bands at 70 k-points) on 16 vCPUs (AMD EPYC).", "r²SCAN+rVV10+SOC single point with band energies (52 atoms, 35 k-points, bands at 22 k-points): 48 min on 16 vCPUs (AMD EPYC).", "Together these used 25 vCPU-hours."]}}